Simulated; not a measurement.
{"formula": "Ti4Ta3Nb4", "space_group": "C2/m", "property": "plasma frequency and Fermi velocity", "method": {"name": "r²SCAN", "program": "The DFT code and BoltzTraP2 26.3.1", "known_error": "In our tests on 28 metals, its plasma frequencies missed the measured ones by 13% in the median and were mostly too high, most of all in the magnets Fe and FeSn, at 1.7 and 2.6 times the measured."}, "notes": ["BoltzTraP2 interpolated the bands from 8982 irreducible k-points. The sums over the Fermi surface are at 300 K, without spin–orbit coupling. The plasma frequency is Drude's, unscreened. All electrons are taken to have one mean free path λ, which isn't calculated. Correlations that make electrons heavier are left out.", "These are the figures of the magnetic order that is given, and can change much with that order."], "caution": "Some of these results are doubtful; see the notes after them.", "structure": {"cell": {"a": 29.709, "b": 4.593, "c": 2.868, "beta": 94.46}, "sites": [["Ti", "4i", 0.0914, 0, 0.7009], ["Ti", "4i", 0.2739, 0, 0.2077], ["Ta", "2a", 0, 0, 0], ["Ta", "4i", 0.3633, 0, 0.8731], ["Nb", "4i", 0.1821, 0, 0.4493], ["Nb", "4i", 0.4544, 0, 0.6396]], "relaxed_in": "r²SCAN", "starting_structure": "a calculated one from the Alexandria database"}, "values": {"plasma_frequency_eV": 3.18, "rms_fermi_velocity_1e5_m_per_s": 2.2, "resistivity_times_mean_free_path_1e-16_ohm_m2": 12.0, "lowest_plasma_frequency_eV": 2.93, "highest_plasma_frequency_eV": 3.62, "resistivity_times_mean_free_path_along_best_axis_1e-16_ohm_m2": 9.78, "resistivity_times_mean_free_path_along_worst_axis_1e-16_ohm_m2": 13.9}, "ground_state": {"method": "r²SCAN", "program": "dft", "energy_above_hull_meV_per_atom": 43, "magnetic_order": "antiferromagnetic"}, "notes_on_the_results": {"notes": ["The plasma frequency is 3.62 eV at 3° from c, 2.94 along b and 2.93 at 3° from the normal to the bc plane, with a root mean square of 3.18. On their own k-mesh, these sums have 1.41 states per eV and atom at the Fermi level.", "The resistivity times λ is 9.78 × 10⁻¹⁶ Ω m² at 4° from c, 13.3 along b and 13.9 at 4° from the normal to the bc plane, with a harmonic mean of 12.0.", "These figures aren't quite converged: between the two densest k-meshes that were used, the lowest, the middle and the highest plasma frequency differ by 0.14, 0.09 and 0.17 eV, and their root mean square by 4%.", "The remaining notes are on the crystal's structure and ground state.", "DFT often gives a metal weak moments that the real one lacks, so this one's may not be real."]}, "run_times": {"this_property": ["r²SCAN single point with band energies, 47 runs (22 atoms, 288 k-points, spin-polarised): from 96 s (bands at 61 k-points) to 3.6 min (bands at 359 k-points) on 16 vCPUs (AMD EPYC), summing to 2.3 h.", "BoltzTraP2, band interpolation and Boltzmann transport, 4 runs (22 atoms): from 7 s (40 bands, 61 irreducible k-points) to 12 s (42 bands, 1,133 irreducible k-points) on 4 vCPUs, summing to 37 s.", "BoltzTraP2, band interpolation and Boltzmann transport, 2 runs (22 atoms, 42 bands): 1.9 min (3,201 irreducible k-points) and 5.0 min (8,982 irreducible k-points) on 32 vCPUs (AMD EPYC).", "Together these used 40 vCPU-hours."]}}